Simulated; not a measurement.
{"formula": "BaAgRhF6", "space_group": "P312", "property": "electronic permittivity and Born charges", "method": {"name": "HSE06 perturbation theory, with the ions held, on the structure from r²SCAN", "program": "dft", "known_error": "In our tests of HSE06 on 19 crystals without moments, the electronic permittivity was typically 2% from the measured one, and at worst 35% too low."}, "notes": ["The indices and the reflectance, at normal incidence, hold well below the gap and above the vibrations, and the polarisability is by Clausius and Mossotti's relation. A single permittivity is a mean over directions, and the single index and the reflectance follow from the mean electronic permittivity. The principal indices are listed lowest first, and the birefringence is their spread.", "Tensors have x along a and y in the plane of a and b, and a Born tensor is that of the atom at its site's listed position, with a row for each direction of the field.", "The remaining notes are on the crystal's structure and ground state.", "r²SCAN puts Cu's and Ag's filled d levels too high, so such a compound's gap is typically 1 to 2 eV too narrow, and can close."], "caution": "Some of these results are doubtful; see the notes after them.", "values": {"electronic_permittivity": 2.38, "refractive_index": 1.54, "principal_refractive_indices": [1.507, 1.562, 1.562], "birefringence": 0.054, "reflectance_below_the_gap": 0.046, "electronic_polarisability_Å3_per_formula_unit": 11.9, "electronic_permittivity_tensor": [[2.44, 0, 0], [0, 2.44, 0], [0, 0, 2.27]], "born_charges_e": [{"site": "Ag", "mean": 1.31, "tensor": [[1.55, 0, 0], [0, 1.55, 0], [0, 0, 0.82]]}, {"site": "Ba", "mean": 2.77, "tensor": [[2.7, 0, 0], [0, 2.7, 0], [0, 0, 2.93]]}, {"site": "Rh", "mean": 2.68, "tensor": [[2.81, 0, 0], [0, 2.81, 0], [0, 0, 2.43]]}, {"site": "F", "mean": -1.13, "tensor": [[-0.97, -0.3, -0.06], [-0.28, -1.38, -0.64], [-0.01, -0.64, -1.03]]}]}, "structure": {"cell": {"a": 5.883, "c": 5.257}, "sites": [["Ag", "1a", 0, 0, 0], ["Ba", "1d", "1/3", "2/3", 0.5], ["Rh", "1e", "2/3", "1/3", 0], ["F", "6l", 0.389, 0.0548, 0.7859]], "relaxed_in": "r²SCAN", "starting_structure": "a calculated one from the Alexandria database"}, "ground_state": {"method": "r²SCAN", "program": "dft", "energy_above_hull_meV_per_atom": 59, "magnetic_order": "none"}, "notes_on_the_results": {"notes": ["The structure's stability wasn't tested in HSE06. In r²SCAN a vibration at Γ is imaginary, at 44i cm⁻¹."]}, "run_times": {"this_property": ["HSE06 single point (9 atoms, 36 k-points): 13 s on 16 vCPUs (AMD EPYC).", "HSE06 DFPT permittivity and Born charges with their ground state (9 atoms, 36 k-points, further k-points of its own for the field's response): 33 s on 16 vCPUs (AMD EPYC).", "Together these used 12 vCPU-minutes."]}}